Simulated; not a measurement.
{"formula": "Ni4Cu3Sn", "space_group": "Pmma", "property": "plasma frequency and Fermi velocity", "method": {"name": "r²SCAN", "program": "The DFT code and BoltzTraP2 26.3.1", "known_error": "In our tests on 28 metals, its plasma frequencies missed the measured ones by 13% in the median and were mostly too high, most of all in the magnets Fe and FeSn, at 1.7 and 2.6 times the measured."}, "notes": ["BoltzTraP2 interpolated the bands from 1188 irreducible k-points. The sums over the Fermi surface are at 300 K, without spin–orbit coupling. The plasma frequency is Drude's, unscreened. All electrons are taken to have one mean free path λ, which isn't calculated. Correlations that make electrons heavier are left out."], "values": {"plasma_frequency_eV": 4.25, "rms_fermi_velocity_1e5_m_per_s": 4.13, "resistivity_times_mean_free_path_1e-16_ohm_m2": 11.8, "lowest_plasma_frequency_eV": 3.9, "highest_plasma_frequency_eV": 4.43, "resistivity_times_mean_free_path_along_best_axis_1e-16_ohm_m2": 10.5, "resistivity_times_mean_free_path_along_worst_axis_1e-16_ohm_m2": 14.8}, "structure": {"cell": {"a": 8.298, "b": 5.334, "c": 4.303}, "sites": [["Ni", "4g", 0, 0.2364, 0], ["Ni", "4k", 0.25, 0.2363, 0.368], ["Cu", "2c", 0, 0, 0.5], ["Cu", "2e", 0.25, 0, 0.87], ["Cu", "2f", 0.25, 0.5, 0.8987], ["Sn", "2d", 0, 0.5, 0.5]], "relaxed_in": "r²SCAN", "starting_structure": "a calculated one from the Alexandria database"}, "ground_state": {"method": "r²SCAN", "program": "dft", "energy_above_hull_meV_per_atom": 58, "magnetic_order": "none"}, "notes_on_the_results": {"notes": ["The plasma frequency is 4.43 eV along a, 4.41 along c and 3.90 along b, with a root mean square of 4.25. On their own k-mesh, these sums have 0.48 states per eV and atom at the Fermi level.", "The resistivity times λ is 10.5 × 10⁻¹⁶ Ω m² along a, 10.8 along c and 14.8 along b, with a harmonic mean of 11.8."]}, "run_times": {"this_property": ["r²SCAN single point with band energies, 9 runs (16 atoms, 240 k-points): from 13 s (bands at 84 k-points) to 49 s (bands at 320 k-points) on 16 vCPUs (Intel Xeon), summing to 5.3 min.", "BoltzTraP2, band interpolation and Boltzmann transport, 4 runs (16 atoms, 12 bands): from 4 s (84 irreducible k-points) to 10 s (1,188 irreducible k-points) on 4 vCPUs (AMD EPYC), summing to 23 s.", "Together these used 87 vCPU-minutes."]}}